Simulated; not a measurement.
{"formula": "NdPt2", "space_group": "Fd-3m", "property": "relaxed structure and ground state", "method": {"name": "MS2", "program": "VASP 6.6.1", "in_general": "The crystal is relaxed with density functional theory in VASP, a plane-wave PAW code, using MS2, a meta-GGA functional, with spin. DFT starts from a learned potential's guess (PET-MAD or PET-OMat) where that lies near the starting structure, and from the starting structure too where the guess goes far. A few collinear magnetic orders are tried wherever a moment survives, and the relaxation keeps the starting symmetry unless such an order lowers it. All this is at 0 K, for perfectly ordered crystals, without zero-point energy, spin–orbit coupling, a Hubbard U or long-range dispersion forces. VASP gives the energies, forces and stresses, and our own optimiser moves the atoms and the cell, with the stress corrected for the finite cutoff. In our tests, runs on one structure settled in states up to 0.17 eV per atom apart, and volumes were up to 8% too small.", "caveats": ["Holding 4f in the core can leave false steps in formation energy against La and Lu, which keep it in the valence. We haven't measured them in MS2. A frozen 4f shell overstates the lanthanides' contraction. In our r²SCAN tests against measured cells, insulators' volumes were typically 2% too large with Pr or Nd and 1 to 2% too small with Dy to Tm, against 0.5% too large with Y, La or Lu.", "Our PAW files hold the 4f electrons of Nd in the core, as those of a trivalent ion, so its 4f moments and levels are left out unless a method treats that shell by name."]}, "notes": ["Nd is calculated as trivalent, with its 4f electrons held in the core, so their moment and levels are left out.", "Holding 4f in the core can leave false steps in formation energy against La and Lu, which keep it in the valence. We haven't measured them in MS2. A frozen 4f shell overstates the lanthanides' contraction. In our r²SCAN tests against measured cells, insulators' volumes were typically 2% too large with Pr or Nd and 1 to 2% too small with Dy to Tm, against 0.5% too large with Y, La or Lu."], "structure": {"origin_choice": 2, "cell": {"a": 7.678}, "sites": [["Nd", "8a", 0.125, 0.125, 0.125], ["Pt", "16d", 0.5, 0.5, 0.5]], "relaxed_in": "MS2", "starting_structure": "a measured one from the Crystallography Open Database", "before_relaxation": {"space_group": "Fd-3m", "origin_choice": 2, "cell": {"a": 7.694}, "sites": [["Nd", "8a", 0.125, 0.125, 0.125], ["Pt", "16d", 0.5, 0.5, 0.5]]}}, "values": {"volume_Å3_per_atom": 18.86, "density_g_per_cm3": 15.68, "formation_energy_eV_per_atom": -1.057, "band_gap_eV": 0.0, "magnetic_order_without_4f_moments": "none"}, "measured": ["Measured at an unlisted temperature: a = 7.694 Å (Compton and Matthias, Acta Crystallographica 12, 651, 1959; COD 2310887). The relaxed volume is 0.6% smaller."], "notes_on_the_results": {"notes": ["Relaxed NdPt₂: space group Fd-3m, 6 atoms in the primitive cell, 18.86 Å³ per atom, 15.68 g/cm³", "Neighbours: Nd has 12 Pt at 3.18 Å and 4 Nd at 3.32 Å. Pt has 6 Pt at 2.71 Å and 6 Nd at 3.18 Å [icosahedron].", "Formation energy: −1.057 eV per atom, from double hcp Nd (space group P6_3/mmc) and fcc Pt (space group Fm-3m).", "Magnetism: no moments. No lower state came from starting with parallel spins. Nd's 4f moment is left out, since its 4f electrons are held in the core.", "Band gap (MS2): none, so it is a metal. Its electrons could fill whole bands, but these overlap the next by at least 0.83 eV. The density of states at the Fermi level, averaged over about 0.1 eV, is 0.27 per eV per atom."]}, "run_times": {"this_calculation": ["The learned potential PET-OMat, first guess at the structure, which DFT may not use (6 atoms): 8 s on 4 vCPUs (Intel Xeon).", "VASP, MS2 single point, 4 runs (6 atoms): from 37 s (6×6×6 k-mesh, light settings) to 2.2 min (432 k-points) on 4 vCPUs, summing to 6.0 min.", "The learned potential PET-OMat, finite-difference Hessian to precondition DFT's relaxation (6 atoms): 12 s on 4 vCPUs (AMD EPYC).", "VASP, MS2 relaxation (6 atoms, 6×6×6 k-mesh, 3 steps): 6.0 min on 4 vCPUs (Intel Xeon).", "VASP, MS2 single point with band energies (6 atoms, 7×7×7 k-mesh, bands at 232 k-points): 9.0 min on 4 vCPUs (AMD EPYC).", "Together these used 85 vCPU-minutes."]}}